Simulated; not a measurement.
{"fragment": "F", "formula": "F", "face": "Al₃Ta(110)", "about": "Part of a network of reactions for the thermal atomic layer deposition of Al3Ta on itself. The slab was cut from the crystal at rev-vdW-DF2's lattice (a = 3.846, c = 8.550 Å), and is 8.1 Å thick, with its lowest 57% of atoms held and Al outermost. In rev-vdW-DF2 it had the lowest surface energy of 23 endings of 9 low-index faces that aren't polar, each in its smallest cell, at chemical potentials midway between those of the film's equilibria with its two neighbouring solids. In rev-vdW-DF2's tests of this slab with Cl, CO and an adatom, a finer k-mesh than the energies' moved an energy of adsorption by up to 0.01 eV (0.7%), a wider cell (where the site was the same) by 0.01 eV (0.6%), and more held layers by 0.04 eV (2.3%), where the percentages are of those energies' mean size.", "method": "Plane-wave PAW DFT. rev-vdW-DF2 made the structures and vibrations, from starts that learned potentials proposed, and r²SCAN+rVV10, optB88-vdW and RPBE are single points on those structures. optB88-vdW is close kin to rev-vdW-DF2, so their agreement shows little, and RPBE has no dispersion, so it binds large fragments too weakly. A star marks what is adsorbed. Each fragment is alone in its cell on a clean face, where a film that grows is crowded and rough. Energies are electronic, with no zero-point energy unless they say so. The slab is Al66Ta18, with its lowest 48 atoms held, in a cell of 1.40 nm² by 22.5 Å, with a dipole correction. Its k-mesh is 2×2 shifted for structures and 3×3 for energies, which are extrapolated from a Gaussian smearing of 0.2 eV. Each energy had a search for lower electronic states. rev-vdW-DF2's also tested for a magnet, and the other methods have spin only where it found one. Free molecules and solids were relaxed in rev-vdW-DF2 too, in cells and meshes of their own, and each method has one cutoff for them and the slab. Atoms count as bonded within 1.22 times the sum of their covalent radii plus 0.1 Å, and hollows of different stacking aren't told apart. Wavenumbers are with the slab held still, so by the reduced mass the stretch of a bond to one of its atoms is too low, by up to about half where that atom is much the lighter.", "search": "The learned potential PET-MAD relaxed 32 starts, which were made by docking it at random sites. Another learned potential relaxed 48 more starts. DFT relaxed 2 of the proposed structures.", "known_errors": ["Against 9 binding energies of H, O and small molecules on Ru, Rh and Ir, derived from measurements, the mean absolute error was 0.33 eV (29% of the mean size) in rev-vdW-DF2, 0.49 (43%) in r²SCAN+rVV10, 0.33 (29%) in optB88-vdW and 0.29 (25%) in RPBE. In rev-vdW-DF2, all of them were too strong. RPBE's error is mostly that of NH₃ and two alkanes, which it binds too weakly or not at all. In rev-vdW-DF2, 7 differences between them of over 0.2 eV (0.61 on average) were 25% off, and 100% had the right sign. So rev-vdW-DF2 missed our pass mark (0.2 eV and 25%, with differences under 50% off and 85% right in sign). Trends between faces are barely tested. No measured case had a halogen, a precursor or a large ligand, or was on Mo or a compound.", "A random 75 early fragments were searched again, about three times as hard and from another seed. In rev-vdW-DF2 that found a state over 0.1 eV lower (3% of a mean formation energy) in 6 of them, by at most 0.8 eV. The larger ones among them had had about 50 to 65 starts on PET-MAD, where later ones have 112."], "adsorption_energy_eV": {"reaction": "F(g) → F*", "unpaired_electrons_in_the_gas": 1, "rev-vdW-DF2": -5.58, "r²SCAN+rVV10": -5.42, "optB88-vdW": -5.59, "RPBE": -5.12, "range": "0.47 eV, 9% of their mean size (0.17 eV without RPBE)", "signs": "agree"}, "formation_energy_eV": {"reaction": "HF(g) → F* + 0.5 H2(g)", "rev-vdW-DF2": -1.69, "r²SCAN+rVV10": -1.75, "optB88-vdW": -1.79, "RPBE": -1.44, "range": "0.35 eV, 21% of their mean size (0.10 eV without RPBE)", "signs": "agree"}, "desorption": {"about": "Whole, by detailed balance with an ideal gas, assuming that every collision sticks with no barrier, on 15 sites a nm². It may react sooner. The adsorbate's atoms vibrate harmonically on a rigid slab, with imaginary modes and those under 50 cm⁻¹ raised to that, which understates the entropy of what is loosely bound.", "°C": [200, 300, 400], "rev-vdW-DF2_zero_point_change_on_adsorbing_eV": 0.04, "free_energy_of_adsorption_at_10_Pa_eV": {"rev-vdW-DF2": [-4.57, -4.36, -4.15], "r²SCAN+rVV10": [-4.41, -4.2, -3.99], "optB88-vdW": [-4.57, -4.36, -4.15], "RPBE": [-4.1, -3.9, -3.69]}, "log10_rate_constant_per_s": {"rev-vdW-DF2": [-44.4, -34.1, -26.9], "r²SCAN+rVV10": [-42.7, -32.7, -25.7], "optB88-vdW": [-44.4, -34.1, -26.9], "RPBE": [-39.5, -30.0, -23.4], "range": [4.9, 4.1, 3.5], "range_without_RPBE": [1.7, 1.4, 1.2]}}, "in_rev-vdW-DF2": {"bonded": "F to 2 Al", "bonds_to_the_slab_Å": {"F1–Al(s)": [1.91, 1.91]}, "bader_charge_e": -0.98, "work_function_eV": {"clean": 4.01, "with_it": 4.14}, "largest_move_of_a_slab_atom_Å": 0.09, "wavenumbers_cm-1": "143 206 358", "poses_and_their_eV_above_it_on_the_structures_mesh": [["F to 2 Al", 0.0], ["F to 1 Al", 0.08]], "structure_Å": "F1 0.00 0.00 1.40; Al(s) 1.36 0.25 0.08; Al(s) -1.36 0.25 0.08"}, "run_times": ["a search for a fragment's poses with the learned potential PET-MAD (85 atoms): 61 s on 16 vCPUs (AMD EPYC).", "relaxations with a learned potential, and not DFT (85 atoms): 8 s on one shared H100.", "rev-vdW-DF2 relaxation of a slab, 3 runs (84 to 85 atoms): 35 to 124 s each on 16 vCPUs (AMD EPYC, Intel Xeon).", "rev-vdW-DF2 single point on a slab, with a search for lower electronic states, 4 runs (84 to 85 atoms): 15 to 180 s each on 16 vCPUs (AMD EPYC).", "r²SCAN+rVV10 single point on a slab, with a search for lower electronic states, 2 runs (84 to 85 atoms): 89 to 106 s each on 16 vCPUs (AMD EPYC).", "optB88-vdW single point on a slab, with a search for lower electronic states, 2 runs (84 to 85 atoms): 43 s each on 16 vCPUs (AMD EPYC).", "RPBE single point on a slab, with a search for lower electronic states, 2 runs (84 to 85 atoms): 25 to 32 s each on 16 vCPUs (AMD EPYC).", "rev-vdW-DF2 force constants of an adsorbate by finite differences in the DFT code (85 atoms): 91 s on 16 vCPUs (Intel Xeon)."]}